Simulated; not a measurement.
{"formula": "BaCu2AlS4", "space_group": "I222", "property": "plasma frequency and Fermi velocity", "method": {"name": "r²SCAN", "program": "The DFT code and BoltzTraP2 26.3.1", "known_error": "In our tests on 28 metals, its plasma frequencies missed the measured ones by 13% in the median and were mostly too high, most of all in the magnets Fe and FeSn, at 1.7 and 2.6 times the measured."}, "notes": ["BoltzTraP2 interpolated the bands from 270 irreducible k-points. The sums over the Fermi surface are at 300 K, without spin–orbit coupling. The plasma frequency is Drude's, unscreened. All electrons are taken to have one mean free path λ, which isn't calculated. Correlations that make electrons heavier are left out.", "These are the figures of the magnetic order that is given, and can change much with that order."], "caution": "Some of these results are doubtful; see the notes after them.", "structure": {"cell": {"a": 6.259, "b": 7.127, "c": 7.968}, "sites": [["Ba", "2a", 0, 0, 0], ["Cu", "4j", 0, 0.5, 0.1593], ["Al", "2c", 0, 0, 0.5], ["S", "8k", 0.2149, 0.1784, 0.3382]], "relaxed_in": "r²SCAN", "starting_structure": "a calculated one from the Alexandria database"}, "values": {"plasma_frequency_eV": 0.3, "rms_fermi_velocity_1e5_m_per_s": 1.22, "resistivity_times_mean_free_path_1e-16_ohm_m2": 738, "lowest_plasma_frequency_eV": 0.17, "highest_plasma_frequency_eV": 0.39, "resistivity_times_mean_free_path_along_best_axis_1e-16_ohm_m2": 456, "resistivity_times_mean_free_path_along_worst_axis_1e-16_ohm_m2": null}, "ground_state": {"method": "r²SCAN", "program": "dft", "energy_above_hull_meV_per_atom": 78, "magnetic_order": "antiferromagnetic", "kind_of_order_is_decided_in_this_method": false}, "notes_on_the_results": {"notes": ["The plasma frequency is 0.39 eV along c, 0.31 along b and 0.17 along a, with a root mean square of 0.30. On their own k-mesh, these sums have 0.052 states per eV and atom at the Fermi level.", "The resistivity times λ is 456 × 10⁻¹⁶ Ω m² along c, 801 along b and 1600 along a, with a harmonic mean of 738. A product of over 999 isn't given as a value, since it is only rough, and the k-mesh's noise can make it far too low.", "A plasma frequency under 0.2 eV may be mostly the k-mesh's noise.", "In this method it has few carriers, whose number rests on a slight overlap of the bands, so these figures are only rough.", "The remaining notes are on the crystal's structure and ground state.", "The magnetic order is undecided, since the lowest states are too close to rank with confidence. DFT often gives a metal weak moments that the real one lacks, so this one's may not be real.", "The ground state's bands, in r²SCAN, touch or overlap only slightly, and that functional can close a real gap."]}, "run_times": {"this_property": ["r²SCAN single point with band energies, 5 runs (16 atoms, 256 k-points, spin-polarised): from 28 s (bands at 54 k-points) to 2.1 min (bands at 320 k-points) on 16 vCPUs (AMD EPYC), summing to 6.1 min.", "BoltzTraP2, band interpolation and Boltzmann transport, 3 runs (16 atoms, 8 bands): from 4 s (54 irreducible k-points) to 4 s (270 irreducible k-points) on 4 vCPUs (AMD EPYC), summing to 12 s.", "Together these used 98 vCPU-minutes."]}}